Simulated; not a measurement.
{"reaction": "MoO2HBr → MoO2 + HBr", "what": "Reductive elimination of H–Br from bromohydridodioxomolybdenum, in the gas", "about": "Each species is calculated as one uncharged molecule in vacuum, in its lowest form found, whatever its form in a real solid, liquid or vapour. Molecules are chosen to fill series, and some have never been made.", "series": ["Reductive elimination of H–X from MoO2HX, in the gas"], "method": {"program": "The DFT code, in Gaussian basis sets, with all electrons and scalar relativity (X2C).", "structures": "Shapes, conformers and spins were searched with the learned potential OrbMol-v2. The lowest few of each spin were then relaxed in PBE0-D3(BJ), which also gave the harmonic vibrations. That used x2c-TZVPPall on C and H, and the energies' basis on other atoms.", "energies": "Single points on those structures, each with a search for lower electronic states, in x2c-TZVPPall (quadruple zeta from K on) with added diffuse functions, and with no counterpoise correction. Open shells are unrestricted, and so is a singlet where that lowers it. Each species has the spin that is lowest in ωB97M-V, which is the main method. ωB97M(2) is a double hybrid. Its second-order term can fail badly for a partly filled d shell, above all in the first row.", "CCSD(T)": "On restricted Hartree–Fock orbitals, in x2c-TZVPPall, plus MP2's change on going to x2c-QZVPPall with added diffuse functions. Hf to Hg instead have cc-pwCVTZ-PP and cc-pwCVQZ-PP, with core potentials. The valence is correlated, with any shells just under it, and the rest is frozen. It isn't extrapolated to a complete basis.", "thermal_terms": "An ideal gas at 1 bar, of rigid rotors with PBE0-D3(BJ)'s unscaled harmonic vibrations. The entropy of modes under about 100 cm⁻¹ is damped by Grimme's formula. Only one conformer counts, so entropies and free energies of floppy molecules are rough. All the methods share these terms, and the spin–orbit shift.", "charges_and_bond_orders": "Intrinsic charges and spin populations come from the DFT code's own form of intrinsic atomic orbitals, and bond orders are Wiberg–Mayer indices in similar orbitals.", "spin_orbit_coupling": "Its shift is that of self-consistent two-component PBE0, in a triple-zeta basis with spin–orbit core potentials on heavy atoms. A light degenerate radical has its first-order lowering instead, and a free F, Cl or Br atom has its hydride's shift plus that lowering (an atom's from the DFT code's built-in PBE atom)."}, "check_against_measurements": "This reaction counts as unchecked, as the check had too few cases like it. On 16 measured enthalpies of reductive elimination (of H2, CH4, SiH4 or a halogen, mostly from groups 13 and 14), ωB97M-V is off by a mean of 11 kJ/mol (3.7%), and passes the marks that were set beforehand.", "check_of_the_search": "Of 139 random reactions that were searched again, with 2.5 times the effort and other random starts, 0 of 263 species and 2 of 32 saddles came out over 4 kJ/mol lower. The largest fall in a barrier was 41 kJ/mol (13%). The reaction enthalpies moved by a mean of 0.1 kJ/mol (0.04%). That leaves out 1 whose repeat hadn't ended.", "doubts": ["Some of these results are doubtful; see the notes after them."], "products_less_reactants": {"enthalpy_at_298_K_kJ_per_mol": {"ωB97M-V": 303.1, "PBE0-D3(BJ)": 307.9, "r²SCAN-D4": 323.0, "ωB97M(2)": 323.4, "CCSD(T)": 316.9}, "agreement": "The 5 values agree on its sign. They span 20 kJ/mol, or 7% of ωB97M-V's.", "its_parts_kJ_per_mol": {"ωB97M-V electronic energy": 307.7, "spin–orbit shift": -0.2, "PBE0-D3(BJ) zero-point energy": -8.2, "heating to 298 K": 3.8}, "PBE0-D3(BJ)_entropy_at_298_K_J_per_mol_K": 148, "ωB97M-V_Gibbs_energy_at_1_bar_kJ_per_mol": {"298 K": 259, "500 K": 229, "700 K": 200}, "D3(BJ)_dispersion's_part_of_PBE0's_value_kJ_per_mol": 7.4}, "barrier": {"path": "One step, in the reactant's spin, in which a hydrogen moves from the centre to the ligand, which leaves. No other mechanism was searched, and one may be faster. No saddle in the product's spin was searched, nor the crossing to it, so the real rate may be higher or lower by powers of ten.", "search": "It's the lowest found in 16 tries with the learned potential OrbMol-v2, refined in PBE0-D3(BJ). It was followed downhill to both sides in PBE0-D3(BJ) too.", "check_against_measurements": "This reaction counts as unchecked, as the check had too few cases like it. A check on 9 measured activation energies (of β-hydride elimination from alkyls of B, Al and Ga, and of the decay of SiH4, Si2H6 and GeH4) missed its marks, as only 5 gave a saddle in PBE0. With ωB97M-V added for such saddles, 9 of the same cases give one, and ωB97M-V is off by a mean of 10 kJ/mol (6.3%), and most on Si2H6, whose saddle lies under its products. Its changes between like molecules are 83% off, and too few are clear for a verdict.", "notes": ["The saddle is a singlet, and leads to products of that spin or to their complex. Reaching the triplet product needs a change of spin, and a saddle in that spin may lie lower.", "In enthalpy the saddle lies below the separate products, so parting those takes more than this barrier."], "from_the_separate_reactants_to_the_saddle_without_tunnelling": {"enthalpy_at_298_K_kJ_per_mol": {"ωB97M-V": 254.2, "PBE0-D3(BJ)": 255.8, "r²SCAN-D4": 266.1, "ωB97M(2)": 276.1}, "agreement": "The 4 values agree on its sign. They span 22 kJ/mol, or 9% of ωB97M-V's.", "no_value": {"CCSD(T)": "A species has opposed spins, which this run wasn't set up to hold."}, "its_parts_kJ_per_mol": {"ωB97M-V electronic energy": 259.2, "spin–orbit shift": -0.2, "PBE0-D3(BJ) zero-point energy": -7.0, "heating to 298 K": 2.1}, "PBE0-D3(BJ)_entropy_at_298_K_J_per_mol_K": 19, "ωB97M-V_Gibbs_energy_at_1_bar_kJ_per_mol": {"298 K": 248, "500 K": 246, "700 K": 244}, "D3(BJ)_dispersion's_part_of_PBE0's_value_kJ_per_mol": 0.6}, "saddle_in_PBE0-D3(BJ)": {"imaginary_wavenumber_cm⁻¹": 541, "breaking": [{"bond": "Mo–H", "length_Å": 2.647, "order": 0.09}, {"bond": "Mo–Br", "length_Å": 2.669, "order": 0.37}], "forming": [{"bond": "Br–H", "length_Å": 1.453, "order": 0.86}], "moving_hydrogen's_intrinsic_charge_e": 0.18, "centre's_intrinsic_charge_e": 1.09, "atoms_Å": "Mo 0.000 0.000 0.000; O 0.730 -1.477 0.374; O 0.350 0.734 -1.482; H -0.339 1.656 2.037; Br -1.670 1.163 1.726"}}, "rates": {"method": "Transition-state theory for this one path, with no tunnelling or recrossing. It's capped where the step or its reverse would outrun the collisions of hard spheres 5 Å across. No saddle in the product's spin was searched, nor the crossing to it, so the real rate may be higher or lower by powers of ten. It's the forward rate alone, in the high-pressure limit, so a small molecule at a reactor's pressure can be far slower, and a surface far faster. The rates aren't checked against measurements, and an error of 10 kJ/mol changes one 8-fold at 300 °C. The methods share their entropies, whose error can be tenfold too, and isn't in the spread.", "200 °C": {"log10_of_the_rate_per_s": {"ωB97M-V": -16.0, "PBE0-D3(BJ)": -16.5, "r²SCAN-D4": -18.2, "ωB97M(2)": -18.2}, "spread_across_methods_in_powers_of_ten": 2.2, "in_ωB97M-V": {"set_by": "the products' parting", "ΔH_kJ_per_mol": 302, "log10_of_the_prefactor_of_exp(−ΔH/RT)_per_s": 17.4}}, "300 °C": {"log10_of_the_rate_per_s": {"ωB97M-V": -10.2, "PBE0-D3(BJ)": -10.6, "r²SCAN-D4": -12.0, "ωB97M(2)": -12.0}, "spread_across_methods_in_powers_of_ten": 1.8, "in_ωB97M-V": {"set_by": "the products' parting", "ΔH_kJ_per_mol": 302, "log10_of_the_prefactor_of_exp(−ΔH/RT)_per_s": 17.3}}, "400 °C": {"log10_of_the_rate_per_s": {"ωB97M-V": -6.1, "PBE0-D3(BJ)": -6.5, "r²SCAN-D4": -7.7, "ωB97M(2)": -7.7}, "spread_across_methods_in_powers_of_ten": 1.6, "in_ωB97M-V": {"set_by": "the products' parting", "ΔH_kJ_per_mol": 301, "log10_of_the_prefactor_of_exp(−ΔH/RT)_per_s": 17.2}}}, "species": [{"species": "MoO2HBr", "name": "bromohydridodioxomolybdenum", "formula": "HBrMoO2", "spin": "singlet", "starts_relaxed": {"by the learned potential": 16, "by DFT, until clearly higher": 3}, "in_PBE0-D3(BJ)": {"bonds_to_the_centre": [{"ligand": "O", "count": 2, "distances_Å": {"Mo–O": 1.662}, "bond_order": 1.9, "relaxed_force_constant_N_per_m": 871, "ligand's_intrinsic_charge_e": -0.47}, {"ligand": "H", "count": 1, "distances_Å": {"Mo–H": 1.707}, "bond_order": 0.77, "relaxed_force_constant_N_per_m": 221, "ligand's_intrinsic_charge_e": -0.22}, {"ligand": "Br", "count": 1, "distances_Å": {"Mo–Br": 2.391}, "bond_order": 0.88, "relaxed_force_constant_N_per_m": 238, "ligand's_intrinsic_charge_e": -0.31}], "angles_degrees": {"Br–Mo–H": [111], "Br–Mo–O": [114], "H–Mo–O": [104], "O–Mo–O": [109]}, "centre's_charge_e": {"intrinsic": 1.47, "Bader": 2.32}, "dipole_moment_D": 1.68, "highest_filled_level_eV": -9.42, "orbital_gap_eV": 5.58, "zero_point_energy_kJ_per_mol": 37.7, "entropy_at_298_K_J_per_mol_K": 326, "strongest_harmonic_infrared_bands_[cm⁻¹,km/mol]": [[278, 20], [603, 16], [1035, 196], [1074, 119], [1952, 88]], "atoms_Å": "Mo 0.000 0.000 0.000; O 0.585 -1.552 0.099; O 0.242 0.559 -1.546; H 1.074 0.919 0.957; Br -2.246 0.248 0.781"}}, {"species": "MoO2", "name": "molybdenum dioxide", "formula": "MoO2", "spin": "triplet", "⟨S²⟩_in_ωB97M-V": 2.006, "spins_tried": ["singlet", "triplet"], "electronic_energies_of_other_low_spins_over_this_one_kJ_per_mol": {"broken-symmetry singlet (a mixture of spins, with ⟨S²⟩ = 0.99 in ωB97M-V)": {"ωB97M-V": 22.9, "PBE0-D3(BJ)": 24.5, "r²SCAN-D4": 19.2, "ωB97M(2)": 23.1}}, "starts_relaxed": {"by the learned potential": 14, "by DFT, until clearly higher": 6}, "in_PBE0-D3(BJ)": {"bonds_to_the_centre": [{"ligand": "O", "count": 2, "distances_Å": {"Mo–O": 1.682}, "bond_order": 1.94, "relaxed_force_constant_N_per_m": 772, "ligand's_intrinsic_charge_e": -0.58}], "angles_degrees": {"O–Mo–O": [115]}, "centre's_charge_e": {"intrinsic": 1.17, "Bader": 1.72}, "centre's_intrinsic_spin_population": 1.92, "dipole_moment_D": 4.49, "highest_filled_level_eV": -6.67, "orbital_gap_eV": 3.11, "zero_point_energy_kJ_per_mol": 13.7, "entropy_at_298_K_J_per_mol_K": 276, "strongest_harmonic_infrared_bands_[cm⁻¹,km/mol]": [[961, 318], [1026, 89]], "atoms_Å": "Mo 0.000 0.000 0.000; O -1.572 -0.449 0.397; O 0.808 -1.058 -1.028"}}, {"species": "HBr", "name": "hydrogen bromide", "formula": "HBr", "smiles": "Br", "spin": "singlet"}], "notes_on_the_results": {"doubts": ["In ωB97M-V, the saddle is a mixture of spins (⟨S²⟩ is 0.94, against 0.00 for a pure singlet), and its energy isn't corrected for that.", "CCSD(T) is unsure for MoO2, whose T1 diagnostic is 0.040."]}, "run_times": ["search over shapes, conformers and spins, with the learned potential OrbMol-v2, 3 runs (2 to 5 atoms): 10 to 44 s each on 4 vCPUs (AMD EPYC).", "PBE0-D3(BJ) relaxations and vibrations, in the DFT code, 3 runs (2 to 5 atoms): 6 to 287 s each on 4 vCPUs (AMD EPYC).", "single points in four functionals, with PBE0's charges and bond orders, in the DFT code, 5 runs (2 to 5 atoms): 10 to 93 s each on 4 vCPUs (AMD EPYC).", "PBE0 single points without and with spin–orbit coupling, in the DFT code, 4 runs (2 to 5 atoms): 3 to 46 s each on 4 vCPUs (AMD EPYC).", "CCSD(T) in a triple-zeta basis, and MP2 in a quadruple-zeta one, in the DFT code, 2 runs (5 atoms): 20 to 46 s each on 8 vCPUs (AMD EPYC).", "CCSD(T) in a triple-zeta basis, and MP2 in a quadruple-zeta one, in the DFT code, 2 runs (2 to 3 atoms): 3 to 60 s each on 4 vCPUs (AMD EPYC).", "search for the saddle point, with the learned potential OrbMol-v2 (5 atoms): 48 s on 4 vCPUs (AMD EPYC).", "PBE0-D3(BJ) saddle search and vibrations, in the DFT code (5 atoms): 570 s on 4 vCPUs (AMD EPYC)."]}